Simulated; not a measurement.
{"formula": "RbKTl2I4", "space_group": "P2/m", "property": "Bader charges", "method": {"name": "r²SCAN+rVV10, with Bader's analysis of the density", "program": "our DFT code", "known_error": "In our tests on over 100 crystals, our DFT code's and VASP's mean charges of an element differed by 0.01 e in the median, and by about 0.3 e at most, in perchlorates, where our DFT code's match a calculation with all the electrons."}, "notes": ["A Bader charge is not an oxidation state: in a salt it's usually smaller, and in an alloy it also counts how the atoms share the space.", "Our own script averages the atoms' charges, and gives any maximum of the density on a bond between two like atoms of a non-metal or metalloid to those atoms.", "The values leave out spin–orbit coupling.", "The remaining notes are on the crystal's structure and ground state.", "Without spin–orbit coupling, the gap in r²SCAN+rVV10 of a halide of Tl or Pb is typically about 10% too narrow.", "With spin–orbit coupling a gap in r²SCAN+rVV10 is usually too narrow, so it needn't be nearer the real one than the gap without."], "values": {"mean_charges_e": {"Rb": 0.81, "K": 0.83, "Tl": 0.6, "I": -0.71}, "mean_basin_volumes_Å3": {"Rb": 29.6, "K": 23.4, "Tl": 34.5, "I": 57.4}}, "structure": {"cell": {"a": 8.641, "b": 4.984, "c": 8.68, "beta": 109.34}, "sites": [["Rb", "1a", 0, 0, 0], ["K", "1e", 0.5, 0.5, 0], ["Tl", "1f", 0, 0.5, 0.5], ["Tl", "1g", 0.5, 0, 0.5], ["I", "2m", 0.254, 0, 0.7468], ["I", "2n", 0.2575, 0.5, 0.257]], "relaxed_in": "r²SCAN+rVV10", "starting_structure": "a calculated one from the Alexandria database"}, "ground_state": {"method": "r²SCAN+rVV10", "program": "our DFT code", "energy_above_hull_meV_per_atom": 18, "magnetic_order": "none"}, "run_times": {"this_property": ["Our DFT code, r²SCAN+rVV10 single point with Bader charges (8 atoms, 120 k-points): 43 s on 4 vCPUs (Intel Xeon)."]}}